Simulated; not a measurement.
{"formula": "Ba6RhPt", "space_group": "Amm2", "property": "relaxed structure and formation energy", "method": {"name": "r²SCAN+rVV10", "program": "our DFT code", "known_error": "On layered crystals in our tests, it missed measured formation enthalpies by 0.08 eV per atom and volumes by 1.9% on average. Its competing phases and elements may have used any of our builds. Put on one zero, their energies agreed within 0.13 meV per atom in nine of ten, but about one magnetic run in fifty ended in another state."}, "notes": ["The values with spin–orbit coupling rest on a further run, with no atom moved and the spins started along c. All the others leave it out. In our tests on six compounds, our DFT code and VASP differed by 0.01 eV per atom on average in the coupling's effect on the formation energy.", "The hull is built from a list of measured and predicted phases of these elements, in the same method. Most of those were relaxed by a learned potential and then loosely by DFT, which in a few left the potential's cell as it was.", "In our tests the cohesive energies of 22 transition metals missed by 0.4 eV per atom on average, and a compound carries its elements' errors in proportion.", "The states at the Fermi level are averaged over about 0.1 eV.", "A label such as Ba1 counts that element's sites, in the structure's order.", "The formation energy is relative to bcc Ba, fcc Rh and fcc Pt.", "r²SCAN+rVV10 can give a metal moments that are too large, or that the real one lacks, and can choose the wrong order."], "caution": "Some of these results are doubtful; see the notes after them.", "values": {"formation_energy_eV_per_atom": -0.312, "energy_above_hull_meV_per_atom": 51, "cohesive_energy_eV_per_atom": 3.47, "band_gap_eV": 0.0, "states_at_fermi_level_per_eV_per_atom": 0.76, "unenhanced_sommerfeld_coefficient_mJ_per_K2_per_mol_of_atoms": 1.78, "density_g_per_cm3": 5.44, "volume_Å3_per_atom": 42.77, "magnetic_order": "ferromagnetic", "kind_of_order_is_decided_in_this_method": true, "net_moment_μB_per_formula_unit": 0.34, "formation_energy_with_spin_orbit_eV_per_atom": -0.298, "band_gap_with_spin_orbit_eV": 0.0, "dimensions_of_bonding": 2, "is_polar": true, "nearest_neighbours_Å": {"Ba–Rh": 3.01, "Ba–Pt": 3.09}, "neighbours": {"Ba1": "2 Rh at 3.01 Å (92° apart) and 6 Ba (2 at 4.11 and 4 at 4.16 Å)", "Ba2": "2 Pt at 3.09 Å (89° apart) and 8 Ba (6 at 4.23 and 2 at 4.34 Å)", "Ba3": "2 Rh at 3.26 Å (84° apart), 8 Ba at 3.65 to 4.34 Å and 1 Pt at 3.80 Å", "Ba4": "2 Pt at 3.28 Å (83° apart), 1 Rh at 3.74 Å and 8 Ba at 3.77 to 4.34 Å", "Rh": "8 Ba (2 at 3.01, 4 at 3.26 and 2 at 3.74 Å)", "Pt": "8 Ba (2 at 3.09, 4 at 3.28 and 2 at 3.80 Å)"}, "lowest_mixture_of_other_formulas": [{"formula": "Ba3Pt", "space_group": "R-3", "share_of_atoms": 0.5, "formation_energy_eV_per_atom": -0.534, "structure_is_from": "our own calculations"}, {"formula": "Ba3Rh", "space_group": "C2/m", "share_of_atoms": 0.5, "formation_energy_eV_per_atom": -0.191, "structure_is_by_analogy": true}], "energy_above_that_mixture_meV_per_atom": 51}, "structure": {"cell": {"a": 10.733, "b": 4.342, "c": 14.687}, "sites": [["Ba", "2a", 0, 0, 0], ["Ba", "2b", 0.5, 0, 0.1931], ["Ba", "4c", 0.1702, 0, 0.7491], ["Ba", "4c", 0.3241, 0, 0.4505], ["Rh", "2a", 0, 0, 0.3579], ["Pt", "2b", 0.5, 0, 0.8432]], "relaxed_in": "r²SCAN+rVV10", "before_relaxation": {"source": "a calculated one from the Open Quantum Materials Database", "space_group": "Amm2", "cell": {"a": 10.596, "b": 4.458, "c": 14.641}, "sites": [["Ba", "2a", 0, 0, 0], ["Ba", "2b", 0.5, 0, 0.174], ["Ba", "4c", 0.1744, 0, 0.7396], ["Ba", "4c", 0.3194, 0, 0.4374], ["Rh", "2a", 0, 0, 0.3512], ["Pt", "2b", 0.5, 0, 0.8274]]}}, "notes_on_the_results": {"notes": ["DFT reaches this structure both by itself and after a learned potential has taken the relaxation's first steps. No distortion of lower symmetry was looked for, except any that an order of spins or orbitals brings, so the crystal may be unstable against one.", "The strongest bonds, judged by their lengths, form layers, and the shortest contact between those is Ba–Ba at 4.58 Å.", "Another structure of this formula, one from Alexandria in space group R-3, lies 21 meV per atom below the crystal. That structure has a formation energy of −0.333 eV per atom and 47.2 Å³ per atom, and is listed with 8 atoms in its primitive cell. On its own mesh of k-points, that structure's gap is zero in r²SCAN+rVV10.", "Its states at the Fermi level have no value with spin–orbit coupling, since the ground state and the further runs with it and without it don't all have the same net moment, which may or may not be the coupling's doing.", "The Ba–Ba contact of 4.58 Å isn't counted as a bond, but is at most 5% longer than the bonds in Ba metal, so the crystal's bonding may well be three-dimensional after all."]}, "run_times": {"relaxation_and_ground_state": ["The learned potential PET-MAD, first guess at the structure, which DFT may not use (8 atoms): 10 s on 4 vCPUs (Intel Xeon).", "Our DFT code, r²SCAN+rVV10 single point, 3 runs (8 atoms): from 14 s (120 k-points, light settings) to 39 s (24 k-points, spin-polarised) on 4 vCPUs (AMD EPYC), summing to 85 s.", "Our DFT code, r²SCAN+rVV10 single point, 11 runs (8 atoms, 120 k-points, spin-polarised, light settings): 17 to 36 s each on 16 vCPUs (AMD EPYC), summing to 4.7 min.", "Our DFT code, r²SCAN+rVV10 relaxation, 5 runs (8 atoms): from 19 s (120 k-points, 6 steps) to 1.9 min (120 k-points, spin-polarised, 6 steps) on 16 vCPUs (AMD EPYC), summing to 4.7 min.", "Our DFT code, r²SCAN+rVV10 single point with band energies (8 atoms, 288 k-points, bands at 140 k-points, spin-polarised): 86 s on 16 vCPUs (AMD EPYC).", "Our DFT code, r²SCAN+rVV10 single point with density of states (8 atoms, 81 k-points, 648-point k-mesh for the density of states, spin-polarised): 30 s on 16 vCPUs (AMD EPYC).", "Our DFT code, r²SCAN+rVV10+SOC single point with density of states (8 atoms, 81 k-points, 648-point k-mesh for the density of states): 2.2 min on 16 vCPUs (AMD EPYC).", "Together these used 3.7 vCPU-hours."]}}